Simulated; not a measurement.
{"formula": "Rb3K3CoF8", "space_group": "R-3m", "property": "effective masses", "method": {"name": "r²SCAN+U without spin–orbit coupling or phonons, as the bare bands' conductivity masses, averaged over each edge's carriers at 300 K", "program": "The DFT code and BoltzTraP2 26.3.1"}, "notes": ["A carrier's mass is the harmonic mean over directions.", "The distance to the next band is the least at one k-point, among the states within 0.1 eV of the edge.", "A density-of-states mass is that of one band with both spins which would hold as many carriers.", "The moments are held in their order, which a real crystal may have lost at 300 K. Another order, even of nearly the same energy, can halve or double a heavy mass.", "Values are capped at 50 mₑ. A heavier mass is only rough, and the interpolation's noise can make it far too light.", "These masses can depend strongly on the U, and with the same U two codes differed by a quarter in one of our tests. Real carriers in such a crystal may hop as small polarons, which are left out.", "Coordinates of k are in the reciprocal axes of the conventional cell.", "The remaining notes are on the crystal's structure and ground state.", "In our tests on five chlorides and bromides, the gap in r²SCAN with a U was up to 1.5 eV too narrow. We have tested no fluoride, whose gap may be several eV too narrow.", "r²SCAN+U can choose the wrong magnetic order, or give one to a crystal that really has none."], "caution": "Some of these results are doubtful; see the notes after them.", "structure": {"cell": {"a": 7.478, "c": 18.887}, "sites": [["Rb", "9d", 0.5, 0, 0.5], ["K", "9e", 0.5, 0, 0], ["Co", "3a", 0, 0, 0], ["F", "6c", 0, 0, 0.2557], ["F", "18h", 0.1334, 0.8666, 0.0626]], "relaxed_in": "r²SCAN+U (U = 2.3 eV on Co)", "starting_structure": "a calculated one from the Alexandria database"}, "values": {"electron_mass_mₑ": 0.64, "electron_masses_by_direction_mₑ": {"in the ab plane": 0.61, "along c": 0.68}, "electron_density_of_states_mass_mₑ": 0.43, "effective_density_of_conduction_states_at_300_K_per_cm3": 7e+18, "conduction_bottom_at": "Γ", "distance_to_the_next_conduction_band_of_its_spin_eV": 0.36, "distance_to_the_conduction_bottom_of_the_other_spin_eV": 0.06, "hole_mass_mₑ": "over 50", "hole_masses_by_direction_mₑ": {"in the ab plane": "over 50", "along c": "over 50"}, "hole_density_of_states_mass_mₑ": 24, "effective_density_of_valence_states_at_300_K_per_cm3": 3e+21, "valence_top_at": "zone-boundary point k = (0, 0.5, 1)", "distance_to_the_next_valence_band_of_its_spin_eV": 0.0, "distance_to_the_valence_top_of_the_other_spin_eV": 0.9}, "ground_state": {"method": "r²SCAN+U", "program": "dft", "energy_above_hull_meV_per_atom": 42, "magnetic_order": "ferromagnetic", "kind_of_order_is_decided_in_this_method": false}, "notes_on_the_results": {"notes": ["Holes, whose edge lies at the zone-boundary point k = (0, 0.5, 1): 150 mₑ in the ab plane and 250 along c, with a harmonic mean of 170. Their density-of-states mass, that of one band with both spins which would hold as many carriers as all their valleys do, is 24.1 mₑ. At the edge's own wavevector, the next band of its spin lies 0.03 eV lower. Among the states within 0.1 eV of the edge, that vertical distance falls to zero. The other spin's edge lies about 0.90 eV lower.", "The remaining notes are on the crystal's structure and ground state.", "The magnetic order is undecided, since the lowest states are too close to rank with confidence. The spins lie 7.5 Å or more apart and hardly couple, so they would be paramagnetic at all but the lowest temperatures."], "on_the_method": {"known_error": "We have no test on magnets or on bands as narrow as its holes', whose masses depend strongly on the functional and the U, and whose real carriers often hop as small polarons."}}, "run_times": {"this_property": ["r²SCAN+U single point with band energies, 5 runs (15 atoms, 128 k-points, spin-polarised): from 14 s (bands at 64 k-points) to 23 s (bands at 320 k-points) on 16 vCPUs, summing to 90 s.", "BoltzTraP2, band interpolation and Boltzmann transport (15 atoms, 5 bands, 134 irreducible k-points): 3 s on 4 vCPUs (AMD EPYC).", "Together these used 24 vCPU-minutes."]}}